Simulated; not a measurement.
{"formula": "C12H17NO3", "space_group": "P-1", "property": "spin–orbit splittings at the band edges", "method": {"name": "r²SCAN with spin–orbit coupling", "program": "dft", "known_error": "In our tests on 11 semiconductors with no atom heavier than tellurium, r²SCAN's split-off energies were typically 5% under the measured ones (in Carrier and Wei, arXiv:cond-mat/0403409), while its gaps are usually too narrow, and its spin splittings have had only one test against measurement (Sakano et al., arXiv:1205.3005)."}, "notes": ["The bands, and so the gap, were made self-consistent with spin–orbit coupling, with no atom moved.", "The crystal has an inversion, which with time reversal keeps every level twofold, so no band's spins are split.", "Coordinates of k are in the reciprocal axes of the conventional cell.", "The remaining notes are on the crystal's structure and ground state.", "In a crystal of molecules, the gap in r²SCAN+rVV10 was typically 35 to 45% narrower than by G₀W₀ in our tests."], "values": {"r²SCAN_gap_without_the_coupling_eV": 4.05, "r²SCAN_gap_with_the_coupling_eV": 4.05, "valence_top_at": "zone-boundary point k = (0.5, 0.5, 0)", "conduction_bottom_at": "near k = (0.25, 0.42, −0.04)", "valence_spin_splitting_meV": 0, "valence_spin_splitting_coefficient_α_eV_Å": 0, "conduction_spin_splitting_meV": 0, "conduction_spin_splitting_coefficient_α_eV_Å": 0}, "structure": {"cell": {"a": 6.81, "b": 9.181, "c": 9.68, "alpha": 78.93, "beta": 89.15, "gamma": 75.39}, "sites": [["C", "2i", 0.0633, 0.1395, 0.2889], ["C", "2i", 0.093, 0.5519, 0.8344], ["C", "2i", 0.0914, 0.7924, 0.1501], ["C", "2i", 0.1156, 0.3877, 0.1833], ["C", "2i", 0.1449, 0.799, 0.733], ["C", "2i", 0.1506, 0.9762, 0.3613], ["C", "2i", 0.1946, 0.2344, 0.2459], ["C", "2i", 0.2245, 0.645, 0.7931], ["C", "2i", 0.257, 0.8787, 0.1418], ["C", "2i", 0.2915, 0.3997, 0.5099], ["C", "2i", 0.3923, 0.2437, 0.5913], ["C", "2i", 0.4453, 0.8011, 0.0719], ["H", "2i", 0.0538, 0.1401, 0.8204], ["H", "2i", 0.0337, 0.9124, 0.3799], ["H", "2i", 0.0702, 0.7638, 0.0477], ["H", "2i", 0.1518, 0.4321, 0.8826], ["H", "2i", 0.1443, 0.3986, 0.4691], ["H", "2i", 0.1973, 0.9953, 0.0811], ["H", "2i", 0.1346, 0.6855, 0.2278], ["H", "2i", 0.2199, 0.4582, 0.1492], ["H", "2i", 0.2202, 0.9749, 0.4629], ["H", "2i", 0.246, 0.8727, 0.7018], ["H", "2i", 0.3854, 0.4321, 0.4228], ["H", "2i", 0.3875, 0.6003, 0.8087], ["H", "2i", 0.2739, 0.4843, 0.5776], ["H", "2i", 0.4121, 0.8065, 0.9611], ["H", "2i", 0.4322, 0.068, 0.2824], ["H", "2i", 0.5017, 0.3197, 0.8778], ["H", "2i", 0.432, 0.1432, 0.9206], ["O", "2i", 0.3199, 0.1346, 0.6156], ["O", "2i", 0.3982, 0.1816, 0.2669], ["O", "2i", 0.4184, 0.7588, 0.3636], ["N", "2i", 0.3175, 0.9063, 0.2784]], "relaxed_in": "r²SCAN+rVV10", "starting_structure": "a measured one from the Crystallography Open Database"}, "ground_state": {"method": "r²SCAN+rVV10", "program": "dft", "energy_above_hull_meV_per_atom": 190, "magnetic_order": "none"}, "notes_on_the_results": {"notes": ["Without the coupling, neither edge is a threefold level that lies clear of the other bands, so no split-off energy is given.", "The remaining notes are on the crystal's structure and ground state.", "Its volume ends 10% smaller than in the measured structure from which it began. The calculation leaves out thermal and zero-point expansion."]}, "run_times": {"this_property": ["r²SCAN single point, 2 runs (66 atoms): 10 s (24 k-points) and 31 s (72 k-points) on 16 vCPUs (Intel Xeon).", "r²SCAN single point with band energies, 3 runs (66 atoms, 24 k-points): from 19 s (bands at 15 k-points) to 30 s (bands at 77 k-points) on 16 vCPUs (Intel Xeon), summing to 72 s.", "r²SCAN+SOC single point with band energies (66 atoms, 24 k-points, with a search for the band edges over many further k-points): 31 s on 16 vCPUs (Intel Xeon).", "Together these used 38 vCPU-minutes."]}}